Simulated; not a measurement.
{"formula": "La2YRhO6", "space_group": "P2_1/c", "property": "point defect", "of": {"defect": "Mg on La's site"}, "method": {"name": "HSE06 supercell at one k-point, with the atoms held where r²SCAN left them after a search in PBEsol, and corrected for its size", "program": "VASP 6.6.1, with our DFT code for the band gap and the permittivities, and pydefect 0.10.1 for the correction"}, "notes": ["Charges from +1 to −1 were calculated, in a supercell of 80 atoms whose images lie 11.4 Å apart. There, at one mean-value k-point, away from Γ, VASP relaxed nine defect structures with PBEsol, and then, with r²SCAN, the best at each charge that the defect held. A relaxation stops, often at its first step in the second functional, once it is predicted to gain under 4 meV more in the first or 8 meV in the second, and that gain is counted. One that runs out of steps may have up to 50 meV left. The size correction (after Kumagai and Oba) uses a static permittivity of 21 to 23 by axis.", "Only the nearest neighbours are listed, so longer bonds may be left out.", "In such a compound of Rh, HSE06's gap may be too wide as well as too narrow, and the levels' depths err with it.", "The remaining notes are on the crystal's structure and ground state.", "In our tests on compounds of Rh, Ir, Pd, Pt or Au with oxygen or a halogen, the gap in r²SCAN was typically 30 to 50% narrower than HSE06's, which may itself be too wide."], "caution": "Some of these results are doubtful; see the notes after them.", "structure": {"cell": {"a": 5.712, "b": 5.904, "c": 9.88, "beta": 124.25}, "sites": [["La", "4e", 0.2673, 0.0536, 0.7509], ["Y", "2a", 0, 0, 0], ["Rh", "2d", 0.5, 0, 0.5], ["O", "4e", 0.1536, 0.0382, 0.2612], ["O", "4e", 0.2649, 0.6949, 0.0554], ["O", "4e", 0.3678, 0.2098, 0.0563]], "relaxed_in": "r²SCAN", "starting_structure": "a calculated one from the Alexandria database"}, "values": {"host_band_gap_eV": 3.63, "stable_charges": [0, -1], "transition_levels": [{"charges": "0/-1", "above_valence_band_eV": 0.48, "below_conduction_band_eV": 3.15}]}, "ground_state": {"method": "r²SCAN", "program": "our DFT code", "energy_above_hull_meV_per_atom": 32, "magnetic_order": "none"}, "notes_on_the_results": {"notes": ["VASP then ran HSE06 on two of the defect's structures and on the perfect cell, with the atoms held. Those are the states that were stable in r²SCAN or might become so, and the hybrid hasn't tested any other charge. The valence-band top is the perfect cell's highest level, moved by r²SCAN's step from its k-point to the true top, and the gap of 3.6 eV is HSE06's by our DFT code.", "As the Fermi level rises through the gap, the defect's charge goes from 0 to −1. (0/−1) lies 0.48 eV above the valence-band top and 3.15 eV below the conduction-band bottom. No positive state was found to be stable in the gap.", "Counting from the valence-band top, the study from r²SCAN's energies, in the same gap, has (0/−1) at 0.01 eV.", "At a charge of −1, it has 4 O at 2.02 to 2.53 Å, where La had 7 O at 2.40 to 2.89 Å (of which 3 O are now 3.18 to 3.35 Å away), and lies 0.4 Å off the site. At a charge of 0, with one unpaired electron and 70% of the atoms' spin on one Rh, it has 3 O at 2.01 to 2.06 Å, where La had 7 O at 2.40 to 2.89 Å (of which 4 O are now 2.76 to 3.41 Å away), and lies 0.5 Å off the site.", "At a charge of 0, HSE06 leaves a force of 1.1 eV/Å, net of any in the perfect cell, on an atom, so that state might gain up to some tenths of an eV by relaxing.", "This method has missed carriers that trap themselves on low-spin Co in its oxides, so it may miss one on Rh here, and a level near a band edge may in truth be deeper. Not every starting structure settled in the search for a distortion that traps a hole at a charge of −1, so a lower state at a charge of 0 may have been missed."], "on_the_method": {"known_error": "Only two deep acceptors' levels were checked, which were 0.06 and 0.13 eV deeper than measured."}}, "run_times": {"this_property": ["Our DFT code, r²SCAN single point (20 atoms, 36 k-points): 19 s on 4 vCPUs (Intel Xeon).", "Our DFT code, HSE06 single point with band energies (20 atoms, 36 k-points, bands at 6 k-points): 3.5 min on 16 vCPUs (Intel Xeon).", "Our DFT code, r²SCAN single point with band energies (20 atoms, 80 k-points, bands at 4 k-points): 24 s on 4 vCPUs (Intel Xeon).", "Our DFT code, r²SCAN DFPT Γ-point phonons, permittivity and Born charges with their ground state (20 atoms, 60 k-points, further k-points of its own for the field's response): 96 s on 16 vCPUs (Intel Xeon).", "pydefect, finite-size charge corrections, 19 runs: 2 to 3 s each on 4 vCPUs, summing to 45 s.", "Its runs, timed or not, include those on the perfect crystal, and the semilocal search for the defect's structures."]}}